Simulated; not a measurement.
{"formula": "CaAl2Ge2", "space_group": "P-3m1", "property": "electric field gradients and quadrupole couplings", "method": {"name": "r²SCAN", "program": "dft", "known_error": "In our tests on 74 crystals, 83 quadrupole couplings of various elements lay typically 10% from the measured ones, and within 25% four times in five, though small ones can be far off."}, "notes": ["The gradients are for atoms at rest. Vzz is the tensor's principal value of largest size. A coupling is the size of eQVzz/h, for the isotope's tabulated quadrupole moment Q (Stone, IAEA, INDC(NDS)-0833, 2021)."], "caution": "Some of these results are doubtful; see the notes after them.", "structure": {"cell": {"a": 4.169, "c": 7.149}, "sites": [["Ca", "1a", 0, 0, 0], ["Al", "2d", "1/3", "2/3", 0.3722], ["Ge", "2d", "1/3", "2/3", 0.7386]], "relaxed_in": "r²SCAN", "starting_structure": "a measured one from the Crystallography Open Database"}, "values": {"sites": {"Ca": {"Vzz_1e21_V_per_m2": -0.1, "asymmetry": 0.0, "isotope": "43Ca", "quadrupole_coupling_size_MHz": 0.096, "highest_NQR_line_MHz": 0.021}, "Al": {"Vzz_1e21_V_per_m2": 0.3, "asymmetry": 0.0, "Vzz_axis": "along c (towards a neighbouring Ge)", "isotope": "27Al", "quadrupole_coupling_size_MHz": 1.08, "highest_NQR_line_MHz": 0.324}, "Ge": {"Vzz_1e21_V_per_m2": 0.46, "asymmetry": 0.0, "isotope": "73Ge", "quadrupole_coupling_size_MHz": 2.19, "highest_NQR_line_MHz": 0.366}}}, "ground_state": {"method": "r²SCAN", "program": "dft", "energy_above_hull_meV_per_atom": 0, "magnetic_order": "none"}, "notes_on_the_results": {"notes": ["By Löwdin's projections, Al's p orbital along the axis of Vzz holds 0.63 electrons, and the two across it 0.62 each on average. These counts move charge from anions to cations, so they compare only between sites with like neighbours, and to about 0.03 electron. So small an imbalance says little about the gradient.", "At Ca and Ge, a coarser mesh of k-points may change the gradient by up to a quarter, or by 0.04 × 10²¹ V/m² where it is small.", "The remaining notes are on the crystal's structure and ground state.", "The ground state's bands, in r²SCAN, touch or overlap only slightly, and that functional can close a real gap."]}, "run_times": {"this_property": ["r²SCAN single point with electric field gradients (5 atoms, 4,500 k-points): 12 s on 16 vCPUs (Intel Xeon).", "r²SCAN single point with electric field gradients (5 atoms, 2,025 k-points): 14 s on 4 vCPUs (Intel Xeon).", "r²SCAN single point (5 atoms, 972 k-points): 10 s on 4 vCPUs (Intel Xeon).", "Together these used 4.8 vCPU-minutes."]}}